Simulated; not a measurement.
{"formula": "KSbO3", "space_group": "R-3", "property": "Bader charges", "method": {"name": "r²SCAN, with Bader's analysis of the density", "program": "our DFT code", "known_error": "In our tests on over 100 crystals, our DFT code's and VASP's mean charges of an element differed by 0.01 e in the median, and by about 0.3 e at most, in perchlorates, where our DFT code's match a calculation with all the electrons."}, "notes": ["A Bader charge is not an oxidation state: in a salt it's usually smaller, and in an alloy it also counts how the atoms share the space.", "Our own script averages the atoms' charges, and gives any maximum of the density on a bond between two like atoms of a non-metal or metalloid to those atoms.", "The values leave out spin–orbit coupling.", "The remaining notes are on the crystal's structure and ground state.", "A real form can lie above another if it is made at high pressure or temperature. DFT can also misrank two forms, as r²SCAN puts rutile above anatase, and hcp Co above bcc.", "The gap in r²SCAN is typically 20 to 30% too narrow, by our tests."], "caution": "The crystal's structure or ground state is in some doubt; see the notes after the results.", "values": {"mean_charges_e": {"K": 0.87, "Sb": 3.01, "O": -1.29}, "mean_basin_volumes_Å3": {"K": 18.8, "Sb": 9.4, "O": 16.0}}, "structure": {"cell": {"a": 5.397, "c": 18.313}, "sites": [["K", "6c", 0, 0, 0.1416], ["Sb", "6c", 0, 0, 0.336], ["O", "18f", 0.0049, 0.4, 0.9379]], "relaxed_in": "r²SCAN", "starting_structure": "a calculated one from the Materials Project"}, "ground_state": {"method": "r²SCAN", "program": "our DFT code", "energy_above_hull_meV_per_atom": 6, "magnetic_order": "none"}, "notes_on_the_results": {"notes": ["The remaining notes are on the crystal's structure and ground state.", "The crystal lies 6 meV per atom above another structure of this formula, a measured one (COD 1011292) in space group Pn-3."]}, "run_times": {"this_property": ["Our DFT code, r²SCAN single point with Bader charges (10 atoms, 245 k-points): 12 s on 4 vCPUs (AMD EPYC)."]}}